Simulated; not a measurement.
{"series": "On bare monoclinic HfO₂(-111), one Hf atom takes one dmae after another", "what_changes": "their number", "about": "These values are gathered from the members' own records, and the series may have further members that aren't given here. A pair of members is compared in the methods that have both. The methods disagree on it if two put it in opposite orders, each by more than any stated margin, and it's otherwise too close to tell if one is within that margin. Signs are counted likewise. A percentage is null where the mean size is within the margin. Agreement between methods doesn't show that they're right.", "quantities": [{"quantity": "the energy to take up the last ligand from its acid, in eV", "methods_and_checks": ["A model of a step in thermal atomic layer etching. Materials and reagents are varied systematically, so this pair needn't be a known or workable etch. Each value is the energy of its equation's right side less the left, so a large positive one is a very unfavourable step. What isn't in square brackets is a gas. Each gas is the one written molecule, though some would condense or form dimers, as those of Al and Ga do strongly. Plane-wave PAW DFT, with no zero-point terms. Learned potentials proposed the structures, r²SCAN+rVV10 converged them, and any other method is a single point on those. RPBE has no dispersion term, so can put a state that dispersion binds, as it does a large adsorbed molecule, far too high. This sort missed our check against whether acetylacetone etches oxide powders continuously, a little or not at all, which tests only an order. Over 9 cases, the energy of an atom's whole removal from one flat face in r²SCAN+rVV10 put 7 of 20 like pairs (35%) in the measured order, where the mark was 75% and chance gives 50%. So these energies alone don't tell which oxides an acid etches. No other acid was tested. Split afterwards, 4 of 6 pairs of one valence were right, but only 3 of the other 14. The likely reason is that these energies lack the entropy of the gas that is used up, and so favour a metal that takes more ligands. With two or more ligands on the atom, one search alone can miss a far lower form. "], "members": [{"member": "1", "note": "[surface] + Hdmae → [Hf with 1 dmae, 1 H]. With 1 dmae, 1 of the surface's own O has changed site. That state's energy includes this, on which the methods can differ much. dmae is 2-dimethylaminoethoxide.", "r²SCAN+rVV10": -3.05, "HSE06-D3(BJ)": -2.97, "rev-vdW-DF2": -2.65, "RPBE": -1.01, "ωB97M-V": -3.2}, {"member": "2", "note": "[Hf with 1 dmae, 1 H] + Hdmae → [Hf with 2 dmae, 2 H]. With 1 dmae, 1 of the surface's own O has changed site. That state's energy includes this, on which the methods can differ much. With 2 dmae, 1 of the surface's own O has changed site. That state's energy includes this, on which the methods can differ much. dmae is 2-dimethylaminoethoxide. Its own record lists a doubt.", "r²SCAN+rVV10": -2.11, "HSE06-D3(BJ)": -2.12, "rev-vdW-DF2": -1.69, "ωB97M-V": -2.22}, {"member": "3", "note": "[Hf with 2 dmae, 2 H] + Hdmae → [Hf with 3 dmae, 3 H]. With 2 dmae, 1 of the surface's own O has changed site. That state's energy includes this, on which the methods can differ much. With 3 dmae, 2 of the surface's own O have changed site. That state's energy includes this, on which the methods can differ much. dmae is 2-dimethylaminoethoxide. By a learned potential, the surface with 3 dmae on its Hf atom and 3 H on its O atoms is metastable by about 0.9 eV. Its own record lists a doubt.", "r²SCAN+rVV10": -0.97, "HSE06-D3(BJ)": -0.85, "rev-vdW-DF2": -0.65, "ωB97M-V": -1.12}]}]}